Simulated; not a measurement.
{"formula": "MnCo3H4", "space_group": "Pm-3m", "property": "electric field gradients and quadrupole couplings", "method": {"name": "r²SCAN", "program": "dft", "known_error": "In our tests on 74 crystals, none a known magnet or with a U, 83 quadrupole couplings lay typically 10% from the measured ones, but small ones can be far off, and in four salts with nearly degenerate d orbitals Fe's Mössbauer splittings were mostly 1.6 to 3 times too large."}, "notes": ["The gradients are for atoms at rest. Vzz is the tensor's principal value of largest size. A coupling is the size of eQVzz/h, for the isotope's tabulated quadrupole moment Q (Stone, IAEA, INDC(NDS)-0833, 2021). A site's number counts its element's sites in the structure's order.", "The gradients are those of the magnetic state, whose order, uneven filling of the orbitals or slight distortion can give a site a gradient or an asymmetry that the structure's symmetry forbids. Where it makes a site's atoms differ, the largest is given. An NQR line leaves out the hyperfine field of that order, which would split it.", "Our tests had no ²H.", "The remaining notes are on the crystal's structure and ground state.", "r²SCAN can give a metal moments that are too large, or that the real one lacks, and can choose the wrong order.", "r²SCAN puts the magnetic metals Cr, Fe and Co too low in energy beside many of their compounds, so this crystal's energy above the hull may be too high."], "structure": {"cell": {"a": 3.731}, "sites": [["Mn", "1a", 0, 0, 0], ["Co", "3c", 0, 0.5, 0.5], ["H", "1b", 0.5, 0.5, 0.5], ["H", "3d", 0.5, 0, 0]], "relaxed_in": "r²SCAN", "starting_structure": "a calculated one from the Alexandria database"}, "values": {"sites": {"Mn": {"Vzz_1e21_V_per_m2": 0.0}, "Co": {"Vzz_1e21_V_per_m2": -2.05, "asymmetry": 0.0, "Vzz_axis": "along ⟨100⟩ (towards a neighbouring H)", "isotope": "59Co", "quadrupole_coupling_size_MHz": 20.9, "highest_NQR_line_MHz": 4.47}, "H1": {"Vzz_1e21_V_per_m2": 0.0}, "H2": {"Vzz_1e21_V_per_m2": 0.35, "asymmetry": 0.0, "isotope": "2H", "quadrupole_coupling_size_MHz": 0.024, "highest_NQR_line_MHz": 0.018}}}, "ground_state": {"method": "r²SCAN", "program": "dft", "energy_above_hull_meV_per_atom": 50, "magnetic_order": "ferromagnetic"}, "notes_on_the_results": {"notes": ["Among the atoms of Co, Vzz lies along 3 different directions.", "By Löwdin's projections, Co's d orbitals hold 7.94 electrons, and dxy + dx²−y² − (dxz + dyz)/2 − dz² is −0.08, with z along the axis of Vzz. These counts move charge from anions to cations, so they compare only between sites with like neighbours, and to about 0.03 electron. A positive imbalance makes Vzz more positive, but uneven p orbitals, which aren't counted, often outweigh it.", "At H2, a coarser mesh of k-points may change the gradient by up to a quarter, or by 0.04 × 10²¹ V/m² where it is small."]}, "run_times": {"this_property": ["r²SCAN single point with electric field gradients (8 atoms, 8,788 k-points, spin-polarised): 23 s on 16 vCPUs (Intel Xeon).", "r²SCAN single point with electric field gradients (8 atoms, 3,456 k-points, spin-polarised): 51 s on 4 vCPUs (Intel Xeon).", "r²SCAN single point (8 atoms, 13×13×13 k-mesh, spin-polarised): 47 s on 4 vCPUs (Intel Xeon).", "Together these used 13 vCPU-minutes."]}}